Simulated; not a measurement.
{"formula": "InS", "space_group": "R-3m", "property": "dielectric response", "method": {"name": "r²SCAN perturbation theory for the field, and r²SCAN+rVV10 finite displacements for the vibrations, at 0 K", "program": "dft", "known_error": "In our tests against measurements, in r²SCAN, electronic permittivities of main-group and closed-shell compounds were typically 4% too high (65 crystals), and static ones under 20 were 4% off (85, mostly measured at room temperature)."}, "notes": ["In our tests on crystals that have gaps under 1.5 eV and no Pb or Bi, the electronic permittivity was up to 40% off.", "The indices and the reflectance, at normal incidence, hold well below the gap and above the vibrations, and the polarisability is by Clausius and Mossotti's relation. A single permittivity is a mean over directions, and the single index and the reflectance follow from the mean electronic permittivity. The principal indices are listed lowest first, and the birefringence is their spread.", "Tensors have x along a and y in the plane of a and b, and a Born tensor is that of the atom at its site's listed position, with a row for each direction of the field.", "The listed frequencies are harmonic, at Γ and transverse, with each degenerate set given once. Stability away from Γ wasn't calculated.", "The remaining notes are on the crystal's structure and ground state.", "The gap in r²SCAN+rVV10 is typically 20 to 30% too narrow, by our tests."], "caution": "Some of these results are doubtful; see the notes after them.", "values": {"static_permittivity": 8.73, "electronic_permittivity": 6.17, "ionic_permittivity": 2.56, "refractive_index": 2.48, "principal_refractive_indices": [2.414, 2.518, 2.518], "birefringence": 0.104, "reflectance_below_the_gap": 0.181, "electronic_polarisability_Å3_per_formula_unit": 7.99, "static_permittivity_tensor": [[9.76, 0, 0], [0, 9.76, 0], [0, 0, 6.67]], "electronic_permittivity_tensor": [[6.34, 0, 0], [0, 6.34, 0], [0, 0, 5.83]], "born_charges_e": [{"site": "In", "mean": 2.05, "tensor": [[2.45, 0, 0], [0, 2.45, 0], [0, 0, 1.26]]}, {"site": "S", "mean": -2.05, "tensor": [[-2.45, 0, 0], [0, -2.45, 0], [0, 0, -1.26]]}], "infrared_active_frequencies_cm-1": [255, 264], "permittivity_that_each_adds": [2.28, 0.28], "other_optical_frequencies_cm-1": [48, 144, 256, 296], "highest_polar_longitudinal_frequency_cm-1": 316}, "measured": ["Measured on InS (Pnnm): highest zone-centre phonon 317.6 cm⁻¹ (single crystal, 300 K, Raman scattering)."], "structure": {"cell": {"a": 3.875, "c": 24.407}, "sites": [["In", "6c", 0, 0, 0.0572], ["S", "6c", 0, 0, 0.2284]], "relaxed_in": "r²SCAN+rVV10", "starting_structure": "a guess, made by putting other elements into another crystal's structure, and relaxing or resizing it with learned potentials"}, "ground_state": {"method": "r²SCAN+rVV10", "program": "dft", "energy_above_hull_meV_per_atom": 18, "magnetic_order": "none"}, "notes_on_the_results": {"notes": ["The least direct gap is only 1.15 eV in r²SCAN+rVV10, whose gaps are usually too narrow, so the electronic permittivity and the figures that grow with it may be too large. In our tests r²SCAN's ε∞ was 7% above measurement in GaAs, but 29% in Cu₂O, whose band edge has d states.", "Of the 2.56 that the ions add to the mean permittivity, 2.28 comes from the vibration at 255 cm⁻¹ (kinetic energy 78% S and 22% In) and 0.28 from that at 264 cm⁻¹ (78% S and 22% In). The polar vibrations' mean frequency, weighted by what each adds and taken over inverse squares, is 256 cm⁻¹.", "The lowest optical vibration's kinetic energy is 82% In and 18% S, and the highest one's 70% S and 30% In.", "The structure's symmetry forbids piezoelectricity.", "The remaining notes are on the crystal's structure and ground state.", "The crystal lies 18 meV per atom above another structure of this formula, a measured one (COD 1540925) in space group Pnnm."]}, "run_times": {"this_property": ["r²SCAN+rVV10 finite-difference Γ-point phonons with their ground state (4 atoms, 256 k-points): 11 s on 16 vCPUs (AMD EPYC).", "r²SCAN DFPT permittivity and Born charges with their ground state (4 atoms, 256 k-points, 1,372-point k-mesh for the density and further k-points of its own for the field's response): 85 s on 4 vCPUs (AMD EPYC).", "Together these used 8.6 vCPU-minutes."]}}